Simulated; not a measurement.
{"formula": "Na3TiF7", "space_group": "Cm", "property": "relaxed structure and formation energy", "method": {"name": "r²SCAN", "program": "dft", "known_error": "On oxides and halides in our tests, it missed measured formation enthalpies by 0.07 eV per atom and volumes by 1% on average. Its competing phases and elements may have used any of our builds. Put on one zero, their energies agreed within 0.13 meV per atom in nine of ten, but about one magnetic run in fifty ended in another state."}, "notes": ["A learned potential took the relaxation's first steps, and DFT finished it. No distortion of lower symmetry was looked for, except any that an order of spins or orbitals brings, so the crystal may be unstable against one.", "The hull is built from a list of measured and predicted phases of these elements, in the same method. Most of those were relaxed by a learned potential and then loosely by DFT, which in a few left the potential's cell as it was.", "In our tests the cohesive energies of 22 transition metals missed by 0.4 eV per atom on average, and a compound carries its elements' errors in proportion.", "A label such as Na1 counts that element's sites, in the structure's order.", "The formation energy is relative to bcc Na, ω-Ti (lower in r²SCAN than its usual form) and F₂ molecules.", "The gap of a halide in r²SCAN is typically 25 to 35% too narrow, by our tests."], "structure": {"cell": {"a": 7.416, "b": 7.566, "c": 5.955, "beta": 123.63}, "sites": [["Na", "2a", 0, 0, 0], ["Na", "4b", 0.0228, 0.2684, 0.5503], ["Ti", "2a", 0.4678, 0, 0.0132], ["F", "2a", 0.1484, 0, 0.7552], ["F", "2a", 0.3617, 0, 0.2477], ["F", "2a", 0.6546, 0, 0.882], ["F", "4b", 0.1687, 0.3352, 0.287], ["F", "4b", 0.3927, 0.2245, 0.8233]], "relaxed_in": "r²SCAN", "before_relaxation": {"source": "a calculated one from the Alexandria database", "space_group": "Cm", "cell": {"a": 7.56, "b": 7.696, "c": 6.086, "beta": 123.96}, "sites": [["Na", "2a", 0, 0, 0], ["Na", "4b", 0.0217, 0.2679, 0.5537], ["Ti", "2a", 0.4694, 0, 0.0186], ["F", "2a", 0.1507, 0, 0.7595], ["F", "2a", 0.362, 0, 0.2491], ["F", "2a", 0.6571, 0, 0.8928], ["F", "4b", 0.1676, 0.3359, 0.2912], ["F", "4b", 0.3939, 0.2231, 0.828]]}}, "values": {"formation_energy_eV_per_atom": -3.325, "energy_above_hull_meV_per_atom": 48, "cohesive_energy_eV_per_atom": 4.6, "band_gap_eV": 4.5, "gap_is_direct": true, "least_direct_gap_eV": 4.5, "density_g_per_cm3": 2.98, "volume_Å3_per_atom": 12.65, "magnetic_order": "none", "dimensions_of_bonding": 3, "is_polar": true, "nearest_neighbours_Å": {"Ti–F": 1.93, "Na–F": 2.23}, "neighbours": {"Na1": "7 F (5 at 2.23 to 2.27 and 2 at 2.92 Å)", "Na2": "7 F at 2.28 to 2.41 Å", "Ti": "7 F at 1.93 to 1.99 Å", "F1, F2, F3 and F5": "1 Ti at 1.93 to 1.99 Å and 3 Na at 2.23 to 2.41 Å", "F4": "1 Ti at 1.93 Å and 3 Na (1 at 2.33, 1 at 2.40 and 1 at 2.92 Å)"}, "shortest_distances_of_other_pairs_Å": {"Na–Ti": 3.43, "Na–Na": 3.44}, "lowest_mixture_of_other_formulas": [{"formula": "Na2TiF6", "space_group": "P321", "share_of_atoms": 0.818, "formation_energy_eV_per_atom": -3.466, "structure_is_from": "the Materials Project"}, {"formula": "NaF", "space_group": "Fm-3m", "share_of_atoms": 0.182, "formation_energy_eV_per_atom": -2.951, "structure_is_from": "the Materials Project"}], "energy_above_that_mixture_meV_per_atom": 48}, "notes_on_the_results": {"notes": ["Through its 7 F, each Na shares edges with 6 Na and 3 Ti, and corners with 2 Na and 1 Ti. Through its 7 F, Ti shares edges with 9 Na, and corners with 3 Na.", "Learned potentials relaxed some other structures of this formula and put them higher, and DFT didn't calculate them. The nearest is in space group P4/mbm, and is estimated to lie about 85 meV per atom higher.", "The relaxed crystal is itself among the listed phases, one built by analogy.", "No moments survive from a start with parallel spins.", "The band gap is direct, at the zone-boundary point k = (0, 0, 0.5). Here k is in the reciprocal axes of the conventional cell."]}, "run_times": {"relaxation_and_ground_state": ["The learned potential PET-MAD, first guess at the structure, which DFT may not use (11 atoms): 15 s on 4 vCPUs (Intel Xeon).", "r²SCAN single point, 2 runs (11 atoms): 17 s (75 k-points, spin-polarised) and 20 s (294 k-points) on 4 vCPUs (Intel Xeon).", "r²SCAN relaxation (11 atoms, 75 k-points, 8 steps): 23 s on 4 vCPUs (Intel Xeon).", "r²SCAN single point with band energies (11 atoms, 75 k-points, bands at 144 k-points): 8 s on 16 vCPUs (Intel Xeon).", "r²SCAN single point with band energies, 2 runs (11 atoms, 75 k-points, bands at 25 k-points): 11 to 12 s each on 4 vCPUs (Intel Xeon).", "Together these used 8.7 vCPU-minutes."]}}